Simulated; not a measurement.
{"formula": "ZnGaAlO4", "space_group": "Imma", "property": "point defect", "of": {"defect": "Fe on Zn's site"}, "method": {"name": "r²SCAN supercell at one k-point, searched from several starting structures in PBEsol, corrected for its size, and set against HSE06's band edges", "program": "VASP 6.6.1, with our DFT code for the band edges and the permittivity, and pydefect 0.10.1 for the correction", "known_error": "Twenty-nine levels of Ti to Cu, nearly all in tetrahedral semiconductors, were 0.2 eV from measured ones on average, but both in gaps of over 3.5 eV were 0.8 too high; formation energies were 0.5 eV off for Schottky and Frenkel pairs, nearly all in halides, and a like calculation of neutral oxygen vacancies was 0.8 eV off."}, "notes": ["Charges from +4 to −2 were calculated, in a supercell of 84 atoms whose images lie 10.0 Å apart. There, at one mean-value k-point, away from Γ, VASP relaxed 34 defect structures with PBEsol, and then, with r²SCAN, the best at each charge that the defect held. A relaxation stops, often at its first step in the second functional, once it is predicted to gain under 4 meV more in the first or 8 meV in the second, and that gain is counted. One that runs out of steps may have up to 50 meV left. The size correction (after Kumagai and Oba) uses a static permittivity of 9.4 to 9.7 by axis.", "An electron that might trap itself beside it wasn't sought. Only the nearest neighbours are listed, so longer bonds may be left out.", "The remaining notes are on the crystal's structure and ground state.", "The gap in r²SCAN is typically 20 to 30% too narrow, by our tests."], "caution": "Some of these results are doubtful; see the notes after them.", "values": {"stable_charges": null, "transition_levels": null, "formation_energy_with_fermi_level_at_valence_band_top_eV": null, "formation_energy_with_fermi_level_in_mid_gap_eV": null}, "structure": {"cell": {"a": 5.76, "b": 5.835, "c": 8.22}, "sites": [["Zn", "4e", 0, 0.25, 0.6266], ["Ga", "4a", 0, 0, 0], ["Al", "4c", 0.25, 0.25, 0.25], ["O", "8h", 0, 0.0309, 0.2414], ["O", "8i", 0.2298, 0.25, 0.0176]], "relaxed_in": "r²SCAN", "starting_structure": "a calculated one from the Alexandria database"}, "ground_state": {"method": "r²SCAN", "program": "our DFT code", "energy_above_hull_meV_per_atom": 8, "magnetic_order": "none"}, "notes_on_the_results": {"notes": ["The band edges are HSE06's, by our DFT code, 5.1 eV apart. Aligned by the mean electrostatic potential, HSE06's valence-band top lies 0.88 eV below r²SCAN's, and its conduction-band bottom 0.29 eV above r²SCAN's, whose gap is 3.93 eV with the supercell's settings. Unless it is said below, a deep level stays put while those edges move, so its depth changes by that edge's shift.", "The defect's levels aren't settled, since at a charge of −1 and −2 a run didn't finish or didn't settle.", "The study goes on without counting those runs of the defect, so none of the numbers below is settled. As the Fermi level rises through the gap, the defect's charge goes from +1 to 0. (+1/0) lies 3.33 eV above the valence-band top and 1.77 eV below the conduction-band bottom.", "At a charge of 0, with four unpaired electrons and 94% of the atoms' spin on one Fe, it has 4 O at 1.97 to 2.00 Å, where Zn had 4 O at 1.96 Å. At a charge of +1, with five unpaired electrons and 85% of the atoms' spin on one Fe, it has 4 O at 1.90 Å, where Zn had 4 O at 1.96 Å.", "Formation energy, not settled: −0.41 eV with the Fermi level in mid-gap (−2.96 eV at the valence-band top and 0.37 eV at the conduction-band bottom), under the conditions of growth that favour the defect most, with chemical potentials, counted from the elements at 0 K, of 0.00 eV for Fe and −0.78 eV for Zn, in equilibrium with elemental Fe, solid ZnGa₂O₄ from the Materials Project, solid Fe₃O₄ from the Materials Project and solid Ga₂O₃ from the Materials Project. Where the energy is below zero, the defect would form until it had moved the Fermi level. These energies put the crystal 8 meV per atom above its competing phases of other formulas, which is within the functional's error, so it is taken as level with them, which narrows the chemical potentials' range or fixes them.", "At a charge of 0 the defect can capture a hole from the valence-band top, which frees 3.33 eV. Its luminescence isn't settled, since its levels aren't, so these numbers are only for information. The atoms then move, by 1.2 amu^½ Å in mass-weighted distance, and give 0.98 eV to phonons, so the emission peaks at 2.35 eV. Of that relaxation, 0.37 eV is the correction for the cell's size, mostly for the ions' polarisation beyond it. The motion and its forces are only those within the cell. By the forces that set off that motion, the phonons' mean energy is 77 meV, and so the Huang–Rhys factor is 13. That makes the band 0.65 eV wide at half its height in the cold, and 0.68 eV at 300 K. The two states' parabolas cross 1.4 eV up, which is the classical barrier to capture without light. Any error in HSE06's gap passes into these energies.", "At a charge of −1 and −2 at least one starting structure didn't settle, or rearranged the whole cell, and is left out. Where Fe has a partly filled d or f shell, its levels are less sure, since r²SCAN misplaces such a shell. At a charge of +4 a state with four unpaired electrons lay lowest in PBEsol, but had some of its charge in a band. So the one that was kept, with two unpaired electrons, may be an excited state, and that charge more stable than it seems."]}, "run_times": {"this_property": ["Our DFT code, r²SCAN single point (14 atoms, 4×4×4 k-mesh): 5 s on 4 vCPUs (Intel Xeon 6975P-C).", "Our DFT code, HSE06 single point with band energies (14 atoms, 48 k-points, bands at 2 k-points): 25 s on 16 vCPUs (Intel Xeon).", "Our DFT code, r²SCAN single point with band energies (14 atoms, 5×5×5 k-mesh, bands at 4 k-points): 9 s on 4 vCPUs (Intel Xeon 6975P-C).", "Our DFT code, r²SCAN DFPT Γ-point phonons, permittivity and Born charges with their ground state (14 atoms, 4×4×4 k-mesh, further k-points of its own for the field's response): 63 s on 4 vCPUs (Intel Xeon 6975P-C).", "pydefect, finite-size charge corrections, 38 runs: 2 to 3 s each on 4 vCPUs, summing to 88 s.", "Its runs, timed or not, include those on the perfect crystal, and any on an element, but not those behind its hull of competing phases."]}}